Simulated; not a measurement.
{"material": "amorphous SiO₂/largely crystalline HfO₂ with an oxide layer of 75% Li and 25% Eu", "family": "dipole layers between amorphous silica and largely crystalline hafnia", "design": {"dopant": "Li", "codopant": "Eu", "share": 25}, "added_cations_1e14_per_cm2": {"Eu": 1.81, "Li": 5.44}, "method": "Learned potentials made this structure. NEP89 quenched the two films, and PET-MAD relaxed them, and then, with every mass set to 25 u, melted the middle of the stack at 5000 K, held it at 3200 K for 4.5 ps, cooled it to 1400 K in 9 ps and then to 100 K, and relaxed it. r²SCAN in VASP at 420 eV (PAW, Γ point, dipole correction) then relaxed it for up to 12 steps, towards 0.12 eV/Å. Atoms tagged 0 stayed where the potentials put them, and those tagged 2 moved as one body. A threshold shift is the vacuum step of a blank, which is the same stack with a layer of HfO₂, less this stack's. The learned potential is poor for open 4f shells, so it melted Y in place of Eu, and only the DFT relaxation tells the two apart. There Eu is trivalent, with its 4f electrons held in the core, so their levels are left out of the gap. Our DFT code has no PAW file of Eu, Gd or Yb with 4f in the core, so VASP calculated these cells. The undoped ones are our DFT code's.", "check_against_measurements": "This method missed its check: for six elements, differences between mean shifts were 0.32 V off, where 0.25 was allowed and predicting no change gives 0.44. That supports a large change's direction, and not its size. The other quantities are unchecked. No measured shift was compared for Eu. No measured shift was compared for Li.", "limits": "There is no silicon channel, gate metal or fixed charge, and the layer was put at the interface by hand. The potentials have no explicit long-range electrostatics. PET-MAD's energies favour large dipoles more than r²SCAN's do, so it probably exaggerates differences between layers. The slab's free faces can set its gap. The melt's height is fixed by an assumed volume for each oxide, which the added thickness mostly repeats.", "note": "This is one small glass. Its step scatters from glass to glass by 0.6 to 1.2 V, depending on the layer, so only the mean of many is a prediction. A state's shares are of its weight inside VASP's PAW spheres, and another division would give other shares.", "zero_of_the_shifts": "The blank only adds HfO₂ to HfO₂, which should shift nothing, yet its vacuum step lies 0.26 ± 0.05 V from that of the stack with no layer, for an unknown cause. So the zero of these shifts is unsure by about that much, and those from the blank were mostly more negative than the measured ones.", "threshold_shift_of_all_cells_V": {"mean": -0.708, "standard_error": 0.075, "cells": 128, "mean_from_the_stack_with_no_layer": -0.443}, "r2SCAN": {"vacuum_step_hafnia_less_silica_eV": -1.765, "slab_gap_eV": 2.571, "highest_filled_state_shares": {"O": 0.97, "Si": 0.01, "Hf": 0.02, "Li": 0.01, "Eu": 0.0}, "lowest_empty_state_shares": {"O": 0.14, "Si": 0.0, "Hf": 0.85, "Li": 0.0, "Eu": 0.01}, "threshold_shift_V": 0.272, "largest_force_left_eV_per_angstrom": 0.183, "dopants": {"Eu": {"effective_coordination_number": 5.25, "oxygen_bond_angstrom": 2.266, "share_of_its_oxygens_on_Si": 0.36, "share_of_its_oxygens_on_Hf": 0.73}, "Li": {"effective_coordination_number": 3.05, "oxygen_bond_angstrom": 1.97, "share_of_its_oxygens_on_Si": 0.65, "share_of_its_oxygens_on_Hf": 0.47}}, "Si_O_Si_bridges": 40, "oxygens_on_one_Si": 16, "O_O_bonds": 0}, "HSE06_on_that_structure": {"slab_gap_eV": 3.766}, "structure_from_the_learned_potentials": {"cell_angstrom": [10.5, 10.5, 28.0], "elements": "O Si Si O O Si Si O O Si O O Si O O O O O Si O O O O O O O O O Si O O Si O O O Si Si O O O Si O O O Si O O Si O O Si Si Si O Si O O O O Si O O Si Si Si O Si Si O O O O Hf Hf O Hf Hf O O O Hf Hf O O O O O O O O O O Hf O O O Hf Hf Hf O O O O O O Hf O Hf O O O O O O O O O Hf Hf Hf O O O Hf O O O Hf O O Hf Hf Hf O O Hf O O Hf O O Hf O Hf O O O Li Eu Li O Li Li Li O O Eu Li", "tags": "10001011111010010011000010101010111011110000100001011100011010100010011012111211221212221212222112122111222112121122222121111112121121222211112211111111111111", "positions_angstrom": [[0.99, 8.646, 10.1], [2.773, 7.508, 6.2], [5.548, 6.995, 7.004], [3.584, 1.217, 7.945], [2.748, 1.829, 10.456], [3.217, 6.475, 8.711], [10.295, 4.663, 10.677], [2.363, 1.271, 15.287], [4.365, 10.293, 9.845], [5.833, 9.866, 10.546], [7.722, 2.582, 9.353], [2.497, 7.604, 7.8], [3.508, 0.419, 14.337], [8.548, 8.969, 6.042], [0.393, 4.509, 6.779], [9.906, 9.825, 18.992], [6.854, 7.806, 7.516], [10.115, 5.268, 9.142], [3.975, 1.346, 9.514], [9.5, 9.235, 12.846], [9.142, 8.653, 8.613], [6.147, 5.694, 6.243], [2.276, 0.732, 5.813], [8.913, 0.657, 7.58], [1.039, 5.322, 11.362], [10.33, 0.14, 5.435], [3.219, 9.388, 14.758], [8.212, 4.478, 7.486], [2.679, 7.966, 14.107], [4.796, 1.503, 5.663], [10.459, 3.017, 10.415], [2.027, 4.667, 6.733], [3.237, 6.917, 10.272], [3.2, 6.718, 14.935], [5.189, 2.265, 9.97], [0.05, 9.358, 9.033], [6.259, 3.384, 9.531], [6.015, 10.458, 11.994], [6.861, 9.32, 14.807], [3.235, 7.981, 12.53], [6.69, 4.342, 6.943], [7.545, 0.778, 5.319], [4.416, 7.71, 6.048], [2.776, 3.269, 6.323], [7.429, 7.802, 14.552], [5.593, 3.934, 8.086], [2.401, 5.958, 5.765], [9.656, 5.201, 7.594], [9.346, 6.672, 6.984], [10.062, 0.293, 9.888], [8.824, 0.057, 6.047], [2.318, 1.754, 12.016], [10.084, 8.798, 14.272], [1.048, 8.111, 14.053], [1.202, 10.078, 6.14], [2.55, 5.073, 8.221], [4.798, 6.534, 8.365], [8.926, 5.022, 11.494], [3.25, 0.645, 12.772], [6.364, 1.635, 6.076], [6.386, 4.542, 10.582], [6.475, 1.238, 7.658], [10.077, 1.562, 10.99], [3.366, 1.736, 6.43], [7.773, 1.135, 8.642], [0.888, 9.844, 7.731], [4.356, 7.294, 11.508], [8.456, 7.984, 7.308], [6.737, 3.186, 5.831], [5.082, 6.125, 12.302], [7.118, 10.397, 9.62], [1.851, 8.677, 5.547], [4.754, 3.397, 18.46], [4.725, 2.086, 22.255], [10.113, 10.184, 15.143], [6.354, 0.424, 16.206], [1.209, 8.231, 18.587], [2.974, 0.938, 22.679], [8.059, 9.942, 17.126], [2.365, 3.042, 13.006], [2.971, 10.004, 21.152], [6.477, 10.002, 21.15], [1.675, 4.14, 16.54], [4.724, 3.339, 20.673], [0.835, 1.078, 11.984], [6.476, 8.629, 22.62], [9.974, 8.628, 22.631], [8.235, 8.591, 20.669], [3.001, 7.368, 18.171], [2.972, 6.19, 22.68], [6.443, 7.332, 18.183], [4.724, 0.614, 20.864], [9.972, 4.748, 21.156], [8.224, 5.867, 20.86], [6.475, 0.937, 22.678], [4.654, 9.922, 17.122], [8.176, 8.592, 18.587], [4.724, 7.337, 22.252], [6.461, 5.672, 17.049], [1.216, 8.591, 20.669], [8.226, 3.341, 20.672], [8.115, 4.566, 16.714], [6.445, 9.66, 19.138], [9.09, 2.054, 16.841], [1.223, 0.618, 20.863], [2.971, 4.75, 21.158], [4.723, 5.864, 20.866], [1.42, 3.366, 18.415], [10.21, 3.163, 14.448], [6.476, 3.379, 22.626], [2.934, 9.791, 19.06], [8.226, 0.618, 20.86], [1.248, 9.481, 17.068], [9.888, 7.334, 18.241], [1.223, 3.339, 20.676], [2.97, 8.63, 22.62], [6.474, 6.189, 22.679], [8.226, 2.084, 22.254], [6.474, 4.751, 21.155], [7.165, 5.411, 12.231], [4.725, 8.589, 20.669], [6.483, 4.533, 18.972], [4.769, 4.72, 16.916], [8.369, 3.22, 15.084], [7.26, 4.301, 13.872], [10.122, 4.242, 18.876], [5.453, 8.255, 10.745], [8.226, 7.337, 22.251], [7.395, 7.264, 13.045], [9.97, 3.376, 22.63], [9.967, 0.259, 17.014], [2.755, 0.365, 17.291], [1.221, 7.338, 22.253], [3.002, 4.468, 19.062], [9.971, 6.185, 22.681], [9.974, 9.999, 21.154], [9.974, 0.934, 22.681], [1.222, 5.865, 20.865], [4.696, 8.547, 18.576], [0.98, 1.476, 17.768], [3.323, 2.061, 18.15], [1.566, 3.109, 14.817], [2.974, 3.379, 22.631], [1.223, 2.084, 22.258], [6.193, 2.061, 17.617], [8.771, 1.579, 11.878], [4.866, 0.954, 14.966], [2.777, 9.034, 9.542], [8.143, 3.063, 18.464], [3.061, 5.875, 16.644], [6.48, 6.776, 15.422], [0.378, 9.625, 11.665], [9.748, 5.586, 17.563], [1.43, 7.028, 11.14], [9.022, 7.779, 15.051], [7.451, 1.494, 14.855], [7.791, 0.149, 13.064], [4.83, 6.16, 14.21]]}, "structure_after_r2SCAN": {"cell_angstrom": [10.5, 10.5, 28.0], "elements": "O Si Si O O Si Si O O Si O O Si O O O O O Si O O O O O O O O O Si O O Si O O O Si Si O O O Si O O O Si O O Si O O Si Si Si O Si O O O O Si O O Si Si Si O Si Si O O O O Hf Hf O Hf Hf O O O Hf Hf O O O O O O O O O O Hf O O O Hf Hf Hf O O O O O O Hf O Hf O O O O O O O O O Hf Hf Hf O O O Hf O O O Hf O O Hf Hf Hf O O Hf O O Hf O O Hf O Hf O O O Li Eu Li O Li Li Li O O Eu Li", "tags": "10001011111010010011000010101010111011110000100001011100011010100010011012111211221212221212222112122111222112121122222121111112121121222211112211111111111111", "positions_angstrom": [[1.046, 8.634, 10.046], [2.773, 7.508, 6.2], [5.548, 6.995, 7.004], [3.584, 1.217, 7.945], [2.792, 1.816, 10.382], [3.217, 6.475, 8.711], [10.369, 4.632, 10.65], [2.378, 1.164, 15.075], [4.411, 10.265, 9.796], [5.854, 9.812, 10.508], [7.752, 2.572, 9.36], [2.497, 7.604, 7.8], [3.589, 0.35, 14.213], [8.548, 8.969, 6.042], [0.393, 4.509, 6.779], [10.244, 9.499, 18.736], [6.854, 7.806, 7.516], [10.115, 5.268, 9.142], [4.033, 1.325, 9.48], [9.776, 8.932, 12.609], [9.142, 8.653, 8.613], [6.147, 5.694, 6.243], [2.276, 0.732, 5.813], [8.913, 0.657, 7.58], [1.127, 5.274, 11.318], [10.33, 0.14, 5.435], [3.285, 9.323, 14.682], [8.212, 4.478, 7.486], [2.863, 7.835, 14.067], [4.796, 1.503, 5.663], [10.503, 2.985, 10.38], [2.027, 4.667, 6.733], [3.261, 6.9, 10.272], [3.456, 6.623, 14.895], [5.24, 2.237, 9.976], [0.05, 9.358, 9.033], [6.283, 3.369, 9.502], [6.036, 10.367, 11.974], [7.007, 9.089, 14.706], [3.395, 7.96, 12.507], [6.69, 4.342, 6.943], [7.545, 0.778, 5.319], [4.416, 7.71, 6.048], [2.776, 3.269, 6.323], [7.571, 7.587, 14.395], [5.593, 3.934, 8.086], [2.401, 5.958, 5.765], [9.656, 5.201, 7.594], [9.346, 6.672, 6.984], [10.094, 0.276, 9.939], [8.824, 0.057, 6.047], [2.462, 1.738, 11.952], [10.28, 8.509, 14.069], [1.234, 7.795, 14.004], [1.202, 10.078, 6.14], [2.55, 5.073, 8.221], [4.798, 6.534, 8.365], [9.002, 4.941, 11.481], [3.407, 0.586, 12.643], [6.364, 1.635, 6.076], [6.439, 4.564, 10.497], [6.475, 1.238, 7.658], [10.164, 1.56, 11.028], [3.366, 1.736, 6.43], [7.773, 1.135, 8.642], [0.888, 9.844, 7.731], [4.438, 7.234, 11.45], [8.456, 7.984, 7.308], [6.737, 3.186, 5.831], [5.165, 6.056, 12.239], [7.159, 10.39, 9.629], [1.851, 8.677, 5.547], [5.062, 3.086, 18.198], [5.066, 1.743, 21.975], [10.313, 9.916, 14.89], [6.577, 0.16, 16.046], [1.502, 7.968, 18.308], [3.314, 0.594, 22.399], [8.376, 9.749, 16.936], [2.613, 3.025, 12.922], [3.312, 9.66, 20.872], [6.818, 9.659, 20.87], [1.836, 3.974, 16.388], [5.065, 2.996, 20.393], [0.964, 1.089, 11.985], [6.817, 8.286, 22.34], [10.315, 8.285, 22.351], [8.576, 8.248, 20.388], [3.297, 7.068, 17.978], [3.313, 5.847, 22.4], [6.794, 7.018, 17.916], [5.065, 0.271, 20.584], [10.313, 4.405, 20.876], [8.565, 5.524, 20.58], [6.816, 0.594, 22.398], [4.979, 9.54, 16.902], [8.502, 8.305, 18.311], [5.065, 6.993, 21.972], [6.768, 5.343, 16.804], [1.557, 8.247, 20.388], [8.567, 2.998, 20.391], [8.37, 4.232, 16.376], [6.77, 9.327, 18.877], [9.488, 1.796, 16.407], [1.564, 0.274, 20.583], [3.312, 4.406, 20.878], [5.064, 5.521, 20.585], [1.74, 3.034, 18.196], [10.37, 3.193, 14.141], [6.816, 3.035, 22.346], [3.268, 9.51, 18.78], [8.567, 0.274, 20.58], [1.551, 9.222, 16.802], [10.221, 7.047, 17.935], [1.564, 2.996, 20.396], [3.311, 8.286, 22.34], [6.815, 5.846, 22.398], [8.567, 1.741, 21.973], [6.815, 4.407, 20.875], [7.241, 5.33, 12.141], [5.066, 8.246, 20.388], [6.801, 4.228, 18.695], [5.075, 4.412, 16.662], [8.528, 2.956, 14.701], [7.308, 4.127, 13.704], [10.461, 3.957, 18.65], [5.514, 8.197, 10.657], [8.566, 6.993, 21.971], [7.512, 7.224, 12.837], [10.311, 3.033, 22.35], [10.296, 0.004, 16.75], [3.113, 0.052, 16.985], [1.562, 6.994, 21.972], [3.339, 4.137, 18.811], [10.312, 5.842, 22.4], [10.315, 9.655, 20.873], [10.315, 0.59, 22.401], [1.562, 5.522, 20.584], [5.016, 8.185, 18.324], [1.284, 1.162, 17.622], [3.638, 1.788, 17.785], [1.67, 3.021, 14.647], [3.315, 3.036, 22.351], [1.564, 1.74, 21.978], [6.492, 1.741, 17.43], [8.915, 1.578, 12.015], [4.862, 0.81, 15.066], [2.798, 9.037, 9.406], [8.509, 2.722, 18.152], [3.334, 5.598, 16.543], [6.668, 6.502, 15.209], [0.628, 9.651, 11.587], [10.227, 5.249, 17.193], [1.418, 7.012, 11.126], [9.17, 7.536, 14.848], [7.543, 1.232, 14.65], [7.969, -0.167, 12.866], [4.978, 5.917, 14.133]]}, "run_times": ["melt and quench of 2 cells with the learned potential PET-MAD, 64 runs (158 atoms): 2,385 to 8,023 s each on 4 vCPUs (AMD EPYC, Intel Xeon).", "r²SCAN relaxation in VASP, 128 runs (158 atoms): 841 to 3,343 s each on 16 vCPUs (AMD EPYC, Intel Xeon).", "HSE06 single point in VASP, 4 runs (158 atoms): 1,158 to 1,667 s each on 16 vCPUs (AMD EPYC, Intel Xeon)."]}